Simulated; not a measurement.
{"formula": "GaCr3HfSe8", "space_group": "R3m", "property": "lattice thermal conductivity", "of": {"temperature_K": 600}, "method": {"name": "the phonons' Boltzmann equation with three-phonon, four-phonon and isotope scattering but none by spins, and wave-like tunnelling between branches, on forces from r²SCAN", "program": "The DFT code, phono3py 4.13 and FourPhonon 1.3, with our own scripts for the force constants", "known_error": "In our test of r²SCAN near 300 K on 44 crystals that are bonded in three dimensions, it lay typically 13% above single crystals' measured values and 50% above polycrystals', and one in ten was off by a factor of 2. None of those was a metal or a magnet, or held hydrogen."}, "notes": ["The crystal is taken as perfectly ordered, and any mixing of its elements on one kind of site, as in a solid solution, would usually lower the conductivity, and greatly if their masses differ widely.", "The conductivity is a mean over directions, for the perfect lattice as it is at 0 K, whether or not that survives to this temperature.", "The force constants were fitted to the forces in 54 randomly displaced supercells, with Born charges found by perturbation theory with PBEsol+U, on the crystal as relaxed in that, with a U of 2.8 eV on Cr.", "The forces are those of the antiferromagnetic state that was calculated, at 0 K. Heat that the spins carry is left out, and so is their scattering of phonons. That scattering would lower the lattice's part, above all where the spins are disordered. In our test at 300 K, MnF₂, MnO and MnTe, and NiO and Fe₂O₃ with a U, came out at 0.7 to 1.4 times their measured conductivities, but Cr₂O₃ at 3.4 times.", "The strongest bonds set the cubic forces' share, which says little of a loosely held atom.", "The carriers' medians are weighted by the heat that each mode carries, and that of the free path needn't be the product of the other two. These medians follow whichever modes still carry the heat, so more scattering can raise them.", "Branches are counted from the lowest at each wavevector.", "The phonons' mesh has 729 wavevectors, and a listed mode's share of the heat is that of all its equivalent wavevectors together. The modes nearest Γ also stand for the longer waves that the mesh misses, so their shares, and those of the lowest frequencies, depend on the mesh.", "Tunnelling between branches is in the conductivity, and is left out of the shares of the heat and of the medians.", "An element's sites are numbered in the order in which the structure lists them.", "The heat capacity and the diffusivity too are the vibrations' alone.", "Wavevectors q are in the reciprocal axes of the conventional cell.", "The values leave out spin–orbit coupling.", "The remaining notes are on the crystal's structure and ground state.", "With spin–orbit coupling a gap in r²SCAN is usually too narrow, so it needn't be nearer the real one than the gap without.", "r²SCAN can choose the wrong magnetic order, or give one to a crystal that really has none."], "caution": "The crystal's structure or ground state is in some doubt; see the notes after the results.", "structure": {"cell": {"a": 7.465, "c": 18.258}, "sites": [["Ga", "3a", 0, 0, 0], ["Cr", "9b", 0.1586, 0.8414, 0.4594], ["Hf", "3a", 0, 0, 0.6058], ["Se", "3a", 0, 0, 0.3826], ["Se", "3a", 0, 0, 0.8662], ["Se", "9b", 0.1557, 0.8443, 0.7123], ["Se", "9b", 0.1647, 0.8353, 0.2012]], "relaxed_in": "r²SCAN", "starting_structure": "a guess, made by putting other elements into another crystal's structure, and relaxing or resizing it with learned potentials"}, "values": {"conductivity_W_per_m_K": 3.1, "conductivity_by_axis_W_per_m_K": {"a": 3.1, "b": 3.1, "c": 3.2}, "isotopically_pure_conductivity_W_per_m_K": 3.2, "conductivity_in_100_nm_grains_W_per_m_K": 1.8, "frequency_below_which_heat_is_carried_in_100_nm_grains_cm-1": {"50%": 45, "90%": 105}, "percent_of_heat_by_the_lowest_three_branches_in_100_nm_grains": 78, "lattice_thermal_diffusivity_mm2_per_s": 1.7, "isochoric_heat_capacity_MJ_per_m3_K": 1.8, "heat_carriers": {"median_free_path_nm": 67, "median_speed_km_per_s": 2.2, "median_lifetime_ps": 27, "percent_of_heat_capacity_that_carries_half_the_heat": 0.44}, "frequency_below_which_heat_is_carried_cm-1": {"50%": 33, "90%": 75}, "percent_of_heat_by_frequency_cm-1": {"0 to 20": 16, "20 to 40": 47, "40 to 60": 23, "60 to 80": 5, "80 to 100": 3, "100 to 120": 3, "over 120": 3}, "percent_of_heat_by_branch": {"1": 24, "2": 34, "3": 29, "4": 1, "5": 2, "6": 1, "7 to 39": 8}, "modes_that_carry_the_most_heat": [{"branch": 3, "at": "q = (1/9, 0, 0)", "equivalent_wavevectors": 6, "frequency_cm-1": 24, "speed_km_per_s": 4.1, "lifetime_ps": 63, "percent_of_heat": 6.8}, {"branch": 2, "at": "q = (1/9, 0, 0)", "equivalent_wavevectors": 6, "frequency_cm-1": 14, "speed_km_per_s": 2.4, "lifetime_ps": 170, "percent_of_heat": 6.4}, {"branch": 1, "at": "q = (1/9, 0, 0)", "equivalent_wavevectors": 6, "frequency_cm-1": 12, "speed_km_per_s": 2.2, "lifetime_ps": 140, "percent_of_heat": 4.5}, {"branch": 3, "at": "q = (0, 0, 1/3)", "equivalent_wavevectors": 2, "frequency_cm-1": 25, "speed_km_per_s": 4.1, "lifetime_ps": 82, "percent_of_heat": 3.6}, {"branch": 3, "at": "q = (1/9, 0, 1/3)", "equivalent_wavevectors": 6, "frequency_cm-1": 34, "speed_km_per_s": 3.8, "lifetime_ps": 39, "percent_of_heat": 3.5}, {"branch": 2, "at": "q = (1/9, 0, 1/3)", "equivalent_wavevectors": 6, "frequency_cm-1": 21, "speed_km_per_s": 2.4, "lifetime_ps": 83, "percent_of_heat": 3.0}, {"branch": 1, "at": "q = (0, 1/9, 1/3)", "equivalent_wavevectors": 6, "frequency_cm-1": 20, "speed_km_per_s": 2.3, "lifetime_ps": 86, "percent_of_heat": 2.9}, {"branch": 2, "at": "q = (0, 1/9, 1/3)", "equivalent_wavevectors": 6, "frequency_cm-1": 20, "speed_km_per_s": 2.3, "lifetime_ps": 74, "percent_of_heat": 2.5}], "heat_capacity_weighted_anharmonic_linewidth_percent_of_frequency": 1.7, "cubic_forces_at_classical_thermal_displacements_percent_of_harmonic": 24, "four_phonon_percent_of_heat_carrying_phonons_scattering": 7, "tunnelling_percent_of_conductivity": 4}, "ground_state": {"method": "r²SCAN", "program": "dft", "energy_above_hull_meV_per_atom": 8, "magnetic_order": "antiferromagnetic"}, "notes_on_the_results": {"notes": ["The conductivity would be 7% higher without four-phonon scattering, and unchanged in the relaxation-time approximation.", "Our own correction for the longest sound waves, which phono3py's mesh samples poorly, gives 16% of the conductivity.", "The grains' walls are taken to scatter every phonon. The conductivity in grains includes 0.13 W/(m K) of tunnelling, which was calculated again with the walls' scattering added to the modes' widths.", "Tunnelling isn't calculated again for the mean values without four-phonon scattering and with one isotope of each element, but is held at 0.13 W/(m K).", "By the fitted force constants, the lowest optical mode at Γ is 70 cm⁻¹, with 46% of its kinetic energy on Hf, 41% on Se (22% on Se4) and 11% on Cr; and the lowest mode of the waves that double the cell, at q = (1/2, 0, 1/2), is 42 cm⁻¹, moving the atoms mostly perpendicular to c, with 48% of its kinetic energy on Se (26% on Se4 and 14% on Se3) and 42% on Hf. A mode can be low because its atoms are heavy, so these shares needn't show which atom is held most loosely.", "A separate calculation of its harmonic spectrum, by frozen waves, found no imaginary mode at its own wavevectors.", "The remaining notes are on the crystal's structure and ground state.", "The ground state's band edges weren't searched for again with spin–orbit coupling, so its gap with that may be too wide.", "Without a U, the gap in r²SCAN of a compound with moments on an open d shell can be several times too narrow."]}, "run_times": {"this_property": ["Drawing of randomly displaced supercells: 2 s on 4 vCPUs (AMD EPYC).", "r²SCAN single point, 58 runs (spin-polarised): from 49 s (78 atoms, 2×2×2 k-mesh) to 4.3 min (130 atoms, 2×2×2 k-mesh) on 16 vCPUs (AMD EPYC), summing to 1.9 h.", "PBEsol+U single point, 6 runs (26 atoms, 25 k-points, spin-polarised): 25 to 80 s each on 4 vCPUs (AMD EPYC), summing to 4.7 min.", "PBEsol+U single point, 2 runs (26 atoms, spin-polarised): 18 s (108 k-points) and 22 s (128 k-points) on 16 vCPUs (AMD EPYC).", "PBEsol+U search for the lowest filling of the orbitals (26 atoms, 4 k-points, spin-polarised, light settings): 13 s on 4 vCPUs (AMD EPYC).", "PBEsol+U relaxation (26 atoms, 32 k-points, spin-polarised, 6 steps): 29 s on 16 vCPUs (AMD EPYC).", "PBEsol+U single point with band energies, 2 runs (26 atoms, 108 k-points, spin-polarised): 36 s (bands at 3 k-points) and 57 s (bands at 39 k-points) on 16 vCPUs (AMD EPYC).", "PBEsol+U DFPT permittivity and Born charges with their ground state (26 atoms, 108 k-points, further k-points of its own for the field's response, spin-polarised): 13 min on 16 vCPUs (AMD EPYC).", "phono3py and FourPhonon, phonon Boltzmann transport with three-phonon scattering and randomly sampled four-phonon processes, after a fit of force constants to given forces (13 atoms, 729 three-phonon q-points): 5.8 min on 16 vCPUs (AMD EPYC).", "Together these used 36 vCPU-hours."]}}